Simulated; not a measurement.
{"formula": "MoSeS", "space_group": "P-3m1", "property": "large polarons", "method": {"name": "r²SCAN+rVV10, by Fröhlich's model and Feynman's solution of it, from the band masses, the Born charges and the vibrations at Γ, with the response to a field in r²SCAN", "program": "dft", "known_error": "In our tests on six simple semiconductors and halides, the electrons' coupling lay within 20% of the value that follows from measurements in five (listed by Devreese, arXiv:cond-mat/0004497) and was half of it in CuCl (whose measured phonon we took from memory), and holes, edges of d or f bands and compounds of Pb, Bi or Po weren't tested."}, "notes": ["Spin–orbit coupling is left out. Where an edge is made of the levels of Se, other than s levels, it can change that carrier's mass severalfold, and the other values change with the mass.", "Masses are in electron masses, at the polar phonons' energy from each band edge, and α is the Fröhlich coupling. The model leaves out short-range forces, which can trap a carrier whatever its α.", "Here k is in the reciprocal vectors of the cell that is given."], "caution": "Some of these results are doubtful; see the notes after them.", "values": {"electron_frohlich_coupling": 0.022, "electron_polaron_binding_meV": 0.77, "electron_polaron_mass_m_e": 0.64, "hole_frohlich_coupling": 0.027, "hole_polaron_binding_meV": 0.95, "hole_polaron_mass_m_e": 0.92, "mean_longitudinal_polar_phonon_meV": 35}, "structure": {"cell": {"a": 3.238, "c": 12.775}, "sites": [["Mo", "2d", "1/3", "2/3", 0.2401], ["Se", "2d", "1/3", "2/3", 0.6276], ["S", "2d", "1/3", "2/3", 0.8791]], "relaxed_in": "r²SCAN+rVV10", "starting_structure": "a calculated one from the Open Quantum Materials Database"}, "ground_state": {"method": "r²SCAN+rVV10", "program": "dft", "energy_above_hull_meV_per_atom": 10, "magnetic_order": "none"}, "notes_on_the_results": {"notes": ["ε∞ is 12.38 and ε₀ is 12.6, and 1/ε∞ − 1/ε₀, as a mean over directions, is 0.00138. The longitudinal polar modes that screen most lie between 26 and 44 meV.", "Electrons, at a point near k = (0.18, 0.18, 0): the conductivity mass is 0.64, and α uses ⟨√m⟩² = 0.64. Summed over the polar modes, α is 0.02, and with a mean phonon of 35 meV the length √(ħ/2mω) is 13.1 Å. The polaron is bound by 0.77 meV, and its mass is 0.64.", "Holes, at Γ: the conductivity mass is 0.92, and α uses ⟨√m⟩² = 0.96. Summed over the polar modes, α is 0.03, and with a mean phonon of 35 meV the length √(ħ/2mω) is 10.6 Å. The polaron is bound by 0.95 meV, and its mass is 0.92.", "With so narrow a calculated gap, ε∞ and a light band's mass can be far off, and the polarons' values with them.", "The remaining notes are on the crystal's structure and ground state.", "At its size, the gap in r²SCAN+rVV10 is typically 20 to 40% too narrow, by our tests, and can be under half the real one."]}, "run_times": {"this_property": ["r²SCAN+rVV10 finite-difference Γ-point phonons with their ground state (6 atoms, 225 k-points): 20 s on 16 vCPUs (Intel Xeon).", "r²SCAN DFPT permittivity and Born charges with their ground state (6 atoms, 225 k-points, further k-points of its own for the field's response): 11 s on 16 vCPUs (AMD EPYC).", "r²SCAN+rVV10 single point with band energies, 5 runs (6 atoms, 225 k-points): from 4 s (bands at 1 k-point) to 12 s (bands at 56 k-points) on 4 vCPUs (AMD EPYC), summing to 39 s.", "Together these used 11 vCPU-minutes."]}}